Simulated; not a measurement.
{"formula": "MoFe2Rh5", "space_group": "I4/mmm", "property": "magnetocrystalline anisotropy and orbital moments", "method": {"name": "r²SCAN with spin–orbit coupling, in the projected form, by second variation, summed by tetrahedra", "program": "dft", "known_error": "On 20 ferromagnetic metals in our tests, given their measured structures and orders, it had the measured easy direction for 16 and the anisotropy constant within a factor of two for 10, but another order can reverse its sign. r²SCAN has no unique form for spins that can tilt. On 60 random magnets with small cells, in the DFT code but with smearing, older PAW data and coarser k-meshes, the spin–orbit part in its multicollinear form, which we trust less, differed from the projected form's by a median of 21%, and had the other sign for 6. In the projected form, second variation came within 10% of self-consistent runs for 56 of the 58 of those that had both."}, "notes": ["In the calculated order, spins are opposed in all of the Fe–Fe pairs at 2.74 Å and in none at 3.87 Å. The real crystal's pattern can be another.", "The anisotropy is for 0 K, and includes the dipolar energy. We haven't tested the orbital moments against measurements.", "An element's sites are numbered as they come in the structure.", "The remaining notes are on the crystal's structure and ground state.", "r²SCAN puts the magnetic metals Cr, Fe and Co too low in energy beside many of their compounds, so one that has been made can seem unstable, most of all where that element is among its competing phases.", "r²SCAN can give a metal moments that are too large, or that the real one lacks, and can choose the wrong order."], "caution": "The crystal's structure or ground state is in some doubt; see the notes after the results.", "structure": {"cell": {"a": 3.87, "c": 14.517}, "sites": [["Mo", "2a", 0, 0, 0], ["Fe", "4e", 0, 0, 0.2523], ["Rh", "2b", 0, 0, 0.5], ["Rh", "8g", 0, 0.5, 0.129]], "relaxed_in": "r²SCAN", "starting_structure": "a calculated one from the Alexandria database"}, "values": {"anisotropy_constant_MJ_per_m3": -1.29, "anisotropy_energy_meV_per_magnetic_atom": -0.44, "easy_plane_at_right_angles_to": "c", "direction_is_clear_of_the_k_point_error": true, "orbital_moments_μB": {"spins along c": {"Fe": 0.057, "Rh2": 0.006}, "spins along a": {"Fe": 0.062, "Rh2": 0.002}}}, "ground_state": {"method": "r²SCAN", "program": "dft", "energy_above_hull_meV_per_atom": 77, "magnetic_order": "antiferromagnetic"}, "notes_on_the_results": {"notes": ["Spin–orbit coupling is added to the collinear state by second variation. In r²SCAN the spin moments within atomic spheres are Fe ±3.26, Rh2 ±0.05 μB.", "The spins lie in the plane at right angles to c. Along c they cost 0.44 meV per magnetic atom more, so K = −1.29 MJ/m³, to within about 0.02 from the k-points and how they are summed.", "In meV per magnetic atom, the energy along a less that along c is made of −0.47 from spin–orbit coupling in second variation with smearing, −0.02 from removing the smearing and +0.06 from the dipolar fields between the atoms (without a sample's shape). Half the change in each element's spin–orbit energy is Mo +0.00, Fe −0.25, Rh −0.22. That splits what two elements cause together equally between them, and would add up to the first part if second order were exact.", "Orbital moments are means over a site's atoms, projected on orthogonalised (Löwdin) atomic orbitals, in second variation, and positive where parallel to the atom's spin.", "The dipolar part is summed over the spin density of the run without spin–orbit coupling. It leaves out each atom's field on itself, taking an atom to be all the points that lie nearest to it. With touching spheres as the atoms, it would be +0.05 meV per magnetic atom, in place of +0.06.", "In its projected form, r²SCAN sees the spin density only along the direction that is being tested, so a tilt of the spins away from that direction has no exchange field.", "The finest k-mesh has 4,096 points. The directions' energies are summed on it by tetrahedra, which have no smearing but converge more slowly with the k-mesh. The density, the spin and orbital moments and the elements' shares have a Gaussian smearing of 0.1 eV. The PAW data and the cutoff, of 561 eV, are the defaults of the DFT code.", "The remaining notes are on the crystal's structure and ground state.", "Against the structure on which the magnetic orders were first compared, the lowest one's relaxation strains the crystal by up to 1.2%."]}, "run_times": {"this_property": ["r²SCAN single point (8 atoms, 512 k-points, spin-polarised): 68 s on 4 vCPUs (Intel Xeon).", "NumPy and SciPy, dipolar sum over the spin density: 7 s on 4 vCPUs (Intel Xeon).", "r²SCAN single point with force-theorem magnetic anisotropy, continued from the converged state, 2 runs (8 atoms, 512 k-points, spin-polarised): 3.2 min and 11 min (4,096-point k-mesh for the non-self-consistent bands) on 4 vCPUs (Intel Xeon).", "Together these used 63 vCPU-minutes."]}}